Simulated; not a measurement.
{"formula": "Y5IrAu4", "space_group": "P4/mmm", "property": "Mössbauer parameters", "of": {"nucleus": "197Au"}, "method": {"name": "r²SCAN", "program": "dft", "known_error": "Those of linear gold(I) were 11 to 38% too small, and those of square-planar gold(III) up to 1.9 mm/s off, most of all where the measured one is near zero."}, "notes": ["Spin–orbit coupling is left out, which can move the gradients at and beside Ir and Au. In our tests it moved some heavy elements' by next to nothing, and Bi's in Bi₂Se₃ by over half.", "The line was fitted to shifts from −1.47 to +2.45 mm/s, so one outside that range may be further off."], "caution": "Some of these results are doubtful; see the notes after them.", "structure": {"cell": {"a": 3.533, "c": 17.939}, "sites": [["Y", "1a", 0, 0, 0], ["Y", "2g", 0, 0, 0.2039], ["Y", "2g", 0, 0, 0.4082], ["Ir", "1d", 0.5, 0.5, 0.5], ["Au", "2h", 0.5, 0.5, 0.1007], ["Au", "2h", 0.5, 0.5, 0.3044]], "relaxed_in": "r²SCAN", "starting_structure": "a calculated one from the Alexandria database"}, "values": {"sites": {"Au1": {"isomer_shift_mm_per_s": null, "quadrupole_splitting_mm_per_s": -0.08, "Vzz_1e21_V_per_m2": -0.79, "asymmetry": 0, "Vzz_axis": "along c"}, "Au2": {"isomer_shift_mm_per_s": null, "quadrupole_splitting_mm_per_s": null}}}, "ground_state": {"method": "r²SCAN", "program": "dft", "energy_above_hull_meV_per_atom": 35, "magnetic_order": "none"}, "notes_on_the_results": {"notes": ["The parameters are for atoms at rest. Velocities are for the γ ray of 77.3 keV. The splitting has the sign of eQVzz, for the ground level's tabulated quadrupole moment Q of +547 mb (Stone, IAEA, INDC(NDS)-0833, 2021). A site's number counts its element's sites in the structure's order.", "At Au1 the isomer shift comes out as +6.02 mm/s.", "At Au2 the isomer shift comes out as +6.05 mm/s.", "At Au2 the calculation gives a quadrupole splitting of 0.00 mm/s, from Vzz = −0.045 along c and η = 0 (a coarser mesh of k-points changes it by 0.02 mm/s), with Vzz in 10²¹ V/m². The mesh changes the quadrupole splitting by more than its size, so it isn't given as a value.", "By Löwdin's projections in the DFT code, Au1's d orbitals hold 9.60 electrons, and dxy + dx²−y² − (dxz + dyz)/2 − dz² is +0.01, with z along the axis of Vzz; Au2's d orbitals hold 9.60 electrons, and dxy + dx²−y² − (dxz + dyz)/2 − dz² is 0.00, with z along the axis of Vzz. These counts move charge from anions to cations, so they compare only between sites with like neighbours, and to about 0.03 electron. A positive imbalance makes Vzz more positive, but uneven p orbitals, which aren't counted, often outweigh it.", "The isomer shift is against a source in Pt, from the density at the nucleus by a straight line that is fitted to the measured shifts of 12 sites. It misses those by nearly a fifth of their range, so the shift isn't given as a value."]}, "run_times": {"this_property": ["r²SCAN single point with electric field gradients (10 atoms, 1,734 k-points): 66 s on 4 vCPUs (Intel Xeon).", "r²SCAN single point with electric field gradients on a coarser k-mesh as a check (10 atoms, 900 k-points): 58 s on 4 vCPUs (Intel Xeon).", "r²SCAN single point (10 atoms, 392 k-points): 32 s on 4 vCPUs (AMD EPYC).", "Together these used 10 vCPU-minutes."]}}